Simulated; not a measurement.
{"material": "MgPSe₃ on SnSe₂", "family": "stacked monolayers of unlike semiconductors", "design": {"first": "SnSe2", "second": "MgPSe3"}, "what": "The band offsets of one monolayer on another. The barrier for an electron is the second sheet's conduction edge less the first's, and for a hole the first's valence edge less the second's. Where a sheet's two faces are of different elements, the one named last faces the other sheet. A polar sheet's free structure may be given either way up. No sheet's stability was tested. Structures are Cartesian, in Å.", "method": "Each free sheet is relaxed in r²SCAN+rVV10 within its structure type, after a rough relaxation in PBEsol. Its band edges against the vacuum are HSE06's, with r²SCAN's shift by spin–orbit coupling. A slightly strained common cell, relaxed in r²SCAN+rVV10, adds the dipole that joining makes. It stands for a twisted or incommensurate stack, on which the spacing and binding depend. The sheets' mixing of states and screening of each other are left out, as are excitons, and an alloy is one ordered cell. All is in VASP, without spin polarisation.", "check_against_measurements": {"summary": "No barrier for electrons was scored against a measurement in this family. Five between dichalcogenides of Mo, W or Pt were missed by 0.07 eV on average (Baranowski 2017, Li 2021, Catanzaro 2023, Zhao 2024, Zhang 2025). The one that was found for another sheet, from MoS₂ into BN, is converted from two measurements for holes that disagree (Xing 2020, Huberich 2026), and the calculation is 1.3 eV under their mean. The barrier for holes failed its check, mostly through doubtful measurements that it missed by up to 2.8 eV, as from WSe₂ into SnS₂ (Zribi 2019). It was 0.4 to 0.5 eV too small into BN from three dichalcogenides (Ulstrup 2019, Sushko 2020, Magorrian 2022), and 0.4 too large from MoSe₂ into PbI₂ (Xiao 2020). From WS₂ into GaS it is 0.97 eV, against 0.58 for stoichiometric GaS and 0.92 for a sulphur-poor film (Lu 2021). The least change below is a guess from those misses. No binding energy was checked.", "properties": {"barrier for electrons": {"bar": "unchecked", "least_change_taken_as_resolved": "0.6 eV"}}, "failed": {"barrier for holes": "an error in a change of 1.12 eV, against a bar of 0.35 and 1.07 for predicting no change, mostly through three doubtful measurements among nine"}}, "caution": "Some of these results are doubtful; see the notes after them.", "first": {"name": "SnSe2", "formula": "SnSe2", "structure_type": "octahedra, like CdI₂", "edges_against_the_facing_vacuum_eV": {"r2SCAN": {"valence": -6.34, "conduction": -5.214}, "HSE06": {"valence": -6.574, "conduction": -5.08}, "HSE06_with_spin_orbit_shift": {"valence": -6.52, "conduction": -5.068}}, "edges_in_this_cell's_zone": ["Γ", "M"], "gap_eV": 1.452, "least_direct_gap_eV": 1.83, "vacuum_rise_from_far_to_facing_side_eV": -0.0, "before_relaxing": {"symbols": ["Se", "Sn", "Se"], "cell": [[3.7037, 0.0, 0.0], [-1.85185, 3.207498, 0.0], [0.0, 0.0, 16.922763]], "positions": [[-0.0, 2.138332, 7.0], [0.0, 0.0, 8.461381], [1.85185, 1.069166, 9.922763]]}, "relaxed": {"symbols": ["Se", "Sn", "Se"], "cell": [[3.819432, 0.0, 0.0], [-1.909716, 3.307725, 0.0], [0.0, 0.0, 17.158352]], "positions": [[-0.0, 2.20515, 7.0], [-0.0, 0.0, 8.579176], [1.909716, 1.102575, 10.158352]]}}, "second": {"name": "MgPSe3", "formula": "MgPSe3", "structure_type": "a honeycomb of cations around pairs of P, like FePS₃", "edges_against_the_facing_vacuum_eV": {"r2SCAN": {"valence": -6.243, "conduction": -3.747}, "HSE06": {"valence": -6.587, "conduction": -3.539}, "HSE06_with_spin_orbit_shift": {"valence": -6.573, "conduction": -3.535}}, "edges_in_this_cell's_zone": ["K", "K"], "gap_eV": 3.039, "least_direct_gap_eV": 3.039, "vacuum_rise_from_far_to_facing_side_eV": -0.0, "before_relaxing": {"symbols": ["Mg", "Mg", "Se", "Se", "Se", "Se", "Se", "Se", "P", "P"], "cell": [[6.404, 0.0, 0.0], [-3.202, 5.546027, 0.0], [0.0, 0.0, 17.430287]], "positions": [[0.0, 0.0, 8.74005], [3.202, 1.848676, 8.690238], [1.034246, 1.860877, 7.0], [-1.07331, 1.883431, 10.430287], [-2.107556, 3.719905, 7.0], [-1.034246, 5.533825, 10.430287], [1.07331, 5.511272, 7.0], [2.107556, 3.674797, 10.430287], [0.0, 3.697351, 7.608513], [0.0, 3.697351, 9.821775]]}, "relaxed": {"symbols": ["Mg", "Mg", "Se", "Se", "Se", "Se", "Se", "Se", "P", "P"], "cell": [[6.390194, -0.0, 0.0], [-3.195097, 5.53407, 0.0], [0.0, 0.0, 17.432024]], "positions": [[0.0, 0.0, 8.762135], [3.195097, 1.84469, 8.66989], [1.029954, 1.853547, 7.0], [5.315292, 1.879497, 10.432025], [-2.104855, 3.715331, 7.0], [2.165143, -0.008857, 10.432025], [1.074901, 5.499263, 7.0], [2.104855, 3.663429, 10.432025], [0.0, 3.68938, 7.608555], [0.0, 3.68938, 9.82347]]}}, "alignment": "type I, with both carriers lowest in SnSe₂", "barriers_from_first_into_second_eV": {"electron": 1.469, "hole": 0.117}, "stack": {"principal_strains": [[0.0078, 0.0078], [-0.0076, -0.0076]], "spacing_A": 3.582, "rigid_binding_meV_per_A2": 12.09, "rise_of_second_sheet_by_the_dipole_eV": -0.064, "before_relaxing": {"symbols": ["Se", "Sn", "Se", "Se", "Sn", "Se", "Se", "Sn", "Se", "Se", "Sn", "Se", "Se", "Sn", "Se", "Se", "Sn", "Se", "Se", "Sn", "Se", "Se", "Sn", "Se", "Se", "Sn", "Se", "Se", "Sn", "Se", "Se", "Sn", "Se", "Se", "Sn", "Se", "Se", "Sn", "Se", "Se", "Sn", "Se", "Se", "Sn", "Se", "Se", "Sn", "Se", "Se", "Sn", "Se", "Se", "Sn", "Se", "Se", "Sn", "Se", "Mg", "Mg", "Se", "Se", "Se", "Se", "Se", "Se", "P", "P", "Mg", "Mg", "Se", "Se", "Se", "Se", "Se", "Se", "P", "P", "Mg", "Mg", "Se", "Se", "Se", "Se", "Se", "Se", "P", "P", "Mg", "Mg", "Se", "Se", "Se", "Se", "Se", "Se", "P", "P", "Mg", "Mg", "Se", "Se", "Se", "Se", "Se", "Se", "P", "P", "Mg", "Mg", "Se", "Se", "Se", "Se", "Se", "Se", "P", "P", "Mg", "Mg", "Se", "Se", "Se", "Se", "Se", "Se", "P", "P"], "cell": [[16.778188, 0.0, 0.0], [8.389094, 14.530337, 0.0], [0.0, 0.0, 23.866377]], "positions": [[15.012063, 4.078691, 7.0], [17.219719, 3.823773, 8.579176], [16.336656, 5.863119, 10.158352], [11.479813, 2.549182, 7.0], [13.687469, 2.294264, 8.579176], [12.804406, 4.333609, 10.158352], [7.947563, 1.019673, 7.0], [10.155219, 0.764755, 8.579176], [9.272156, 2.8041, 10.158352], [18.985844, 9.431973, 7.0], [21.1935, 9.177055, 8.579176], [20.310437, 11.216401, 10.158352], [15.453594, 7.902464, 7.0], [17.66125, 7.647546, 8.579176], [16.778187, 9.686892, 10.158352], [11.921344, 6.372955, 7.0], [14.129, 6.118037, 8.579176], [13.245937, 8.157382, 10.158352], [8.389094, 4.843446, 7.0], [10.59675, 4.588528, 8.579176], [9.713687, 6.627873, 10.158352], [4.856844, 3.313937, 7.0], [7.0645, 3.059018, 8.579176], [6.181437, 5.098364, 10.158352], [1.324594, 1.784427, 7.0], [3.53225, 1.529509, 8.579176], [2.649187, 3.568855, 10.158352], [14.570531, 0.254918, 7.0], [0.0, 0.0, 8.579176], [15.895125, 2.039346, 10.158352], [19.427375, 13.255746, 7.0], [21.635031, 13.000828, 8.579176], [12.362875, 0.509836, 10.158352], [15.895125, 11.726237, 7.0], [18.102781, 11.471319, 8.579176], [17.219719, 13.510665, 10.158352], [12.362875, 10.196728, 7.0], [14.570531, 9.94181, 8.579176], [13.687469, 11.981155, 10.158352], [8.830625, 8.667219, 7.0], [11.038281, 8.412301, 8.579176], [10.155219, 10.451646, 10.158352], [5.298375, 7.13771, 7.0], [7.506031, 6.882791, 8.579176], [6.622969, 8.922137, 10.158352], [18.544312, 5.6082, 7.0], [3.973781, 5.353282, 8.579176], [19.868906, 7.392628, 10.158352], [12.804406, 14.020501, 7.0], [15.012062, 13.765583, 8.579176], [5.739906, 1.274591, 10.158352], [9.272156, 12.490992, 7.0], [11.479812, 12.236074, 8.579176], [10.59675, 14.275419, 10.158352], [22.518094, 10.961483, 7.0], [7.947562, 10.706564, 8.579176], [23.842687, 12.74591, 10.158352], [20.683513, 10.548812, 15.104242], [18.286629, 13.316496, 15.196487], [18.684058, 11.204888, 16.866377], [9.465986, 0.845775, 13.434352], [17.457651, 7.800829, 16.866377], [20.286085, 12.66042, 13.434352], [15.122853, 10.564957, 16.866377], [16.718724, 11.912954, 13.434352], [17.088187, 9.856892, 16.257822], [17.088187, 9.856892, 14.042907], [15.889746, 6.397287, 15.104242], [13.492862, 9.164971, 15.196487], [13.89029, 7.053363, 16.866377], [13.061312, 11.224587, 13.434352], [12.663883, 3.649304, 16.866377], [15.492317, 8.508895, 13.434352], [10.329085, 6.413432, 16.866377], [11.924956, 7.761429, 13.434352], [12.29442, 5.705367, 16.257822], [12.29442, 5.705367, 14.042907], [11.095978, 2.245762, 15.104242], [8.699094, 5.013446, 15.196487], [9.096522, 2.901838, 16.866377], [8.267544, 7.073062, 13.434352], [16.259209, 14.028117, 16.866377], [10.698549, 4.35737, 13.434352], [5.535317, 2.261907, 16.866377], [7.131188, 3.609904, 13.434352], [7.500652, 1.553842, 16.257822], [7.500652, 1.553842, 14.042907], [14.691304, 12.624575, 15.104242], [3.905326, 0.861921, 15.196487], [12.691848, 13.280651, 16.866377], [3.473777, 2.921537, 13.434352], [11.465441, 9.876592, 16.866377], [5.904782, 0.205845, 13.434352], [9.130643, 12.64072, 16.866377], [10.726514, 13.988716, 13.434352], [11.095978, 11.932654, 16.257822], [11.095978, 11.932654, 14.042907], [9.897536, 8.47305, 15.104242], [7.500652, 11.240733, 15.196487], [7.89808, 9.129126, 16.866377], [23.84729, 13.30035, 13.434352], [6.671673, 5.725067, 16.866377], [9.500107, 10.584658, 13.434352], [21.115063, 8.489195, 16.866377], [5.932746, 9.837192, 13.434352], [6.30221, 7.781129, 16.257822], [6.30221, 7.781129, 14.042907], [5.103768, 4.321525, 15.104242], [19.485071, 7.089208, 15.196487], [3.104312, 4.977601, 16.866377], [19.053522, 9.148825, 13.434352], [1.877905, 1.573542, 16.866377], [4.70634, 6.433133, 13.434352], [16.321295, 4.33767, 16.866377], [17.917166, 5.685667, 13.434352], [18.286629, 3.629604, 16.257822], [18.286629, 3.629604, 14.042907], [0.31, 0.17, 15.104242], [14.691304, 2.937683, 15.196487], [15.088732, 0.826076, 16.866377], [14.259754, 4.9973, 13.434352], [22.251419, 11.952354, 16.866377], [16.690759, 2.281608, 13.434352], [11.527527, 0.186145, 16.866377], [13.123398, 1.534142, 13.434352], [21.881955, 14.008417, 16.257822], [21.881955, 14.008417, 14.042907]]}, "relaxed": {"symbols": ["Se", "Sn", "Se", "Se", "Sn", "Se", "Se", "Sn", "Se", "Se", "Sn", "Se", "Se", "Sn", "Se", "Se", "Sn", "Se", "Se", "Sn", "Se", "Se", "Sn", "Se", "Se", "Sn", "Se", "Se", "Sn", "Se", "Se", "Sn", "Se", "Se", "Sn", "Se", "Se", "Sn", "Se", "Se", "Sn", "Se", "Se", "Sn", "Se", "Se", "Sn", "Se", "Se", "Sn", "Se", "Se", "Sn", "Se", "Se", "Sn", "Se", "Mg", "Mg", "Se", "Se", "Se", "Se", "Se", "Se", "P", "P", "Mg", "Mg", "Se", "Se", "Se", "Se", "Se", "Se", "P", "P", "Mg", "Mg", "Se", "Se", "Se", "Se", "Se", "Se", "P", "P", "Mg", "Mg", "Se", "Se", "Se", "Se", "Se", "Se", "P", "P", "Mg", "Mg", "Se", "Se", "Se", "Se", "Se", "Se", "P", "P", "Mg", "Mg", "Se", "Se", "Se", "Se", "Se", "Se", "P", "P", "Mg", "Mg", "Se", "Se", "Se", "Se", "Se", "Se", "P", "P"], "cell": [[16.778188, 0.0, 0.0], [8.389094, 14.530337, 0.0], [0.0, 0.0, 24.183866]], "positions": [[15.012896, 4.080081, 7.005812], [17.220577, 3.826557, 8.573274], [16.3291, 5.864028, 10.152102], [11.480261, 2.547698, 7.00877], [13.687772, 2.294543, 8.575144], [12.800236, 4.332145, 10.151236], [7.947857, 1.020121, 7.008893], [10.15452, 0.76464, 8.580881], [9.273045, 2.806295, 10.154013], [18.984295, 9.431405, 7.006426], [21.19057, 9.177194, 8.576956], [20.313976, 11.20863, 10.150171], [15.45774, 7.903268, 7.007071], [17.66273, 7.646526, 8.578711], [16.782261, 9.690603, 10.151063], [11.924033, 6.373323, 7.008917], [14.132044, 6.118734, 8.578998], [13.253478, 8.164199, 10.149153], [8.389433, 4.84461, 7.009402], [10.598464, 4.588307, 8.581561], [9.720035, 6.627072, 10.151542], [4.85465, 3.317922, 7.005995], [7.063341, 3.060448, 8.579538], [6.181157, 5.097873, 10.153031], [1.323056, 1.786969, 7.001236], [3.532819, 1.530516, 8.569795], [2.637331, 3.573717, 10.144317], [14.569035, 0.252944, 7.002646], [16.77718, 0.001043, 8.56655], [15.882724, 2.033972, 10.140674], [19.424562, 13.253778, 7.006048], [21.631665, 12.999929, 8.572862], [12.360295, 0.50145, 10.147693], [15.896769, 11.723523, 7.005537], [18.103237, 11.471182, 8.578292], [17.221428, 13.513008, 10.151855], [12.366072, 10.195303, 7.002631], [14.57088, 9.941153, 8.575289], [13.694398, 11.992851, 10.142564], [8.831716, 8.667469, 7.004909], [11.039627, 8.411494, 8.576037], [10.166541, 10.451876, 10.137754], [5.296619, 7.138067, 7.007659], [7.505912, 6.883867, 8.578685], [6.629881, 8.913098, 10.146141], [18.544522, 5.611442, 7.004947], [3.97354, 5.355824, 8.578462], [19.865959, 7.39059, 10.153649], [12.806157, 14.021466, 7.002449], [15.01328, 13.764184, 8.575194], [5.736276, 1.285421, 10.144915], [9.272692, 12.491536, 7.0], [11.481244, 12.234606, 8.56713], [10.593502, 14.282639, 10.132531], [22.515092, 10.958664, 7.003938], [7.946347, 10.706127, 8.568935], [23.846808, 12.734693, 10.135394], [20.674398, 10.540333, 15.397859], [18.273724, 13.320763, 15.488227], [18.69198, 11.212896, 17.171163], [9.479899, 0.843829, 13.726689], [17.457922, 7.791649, 17.178054], [20.278005, 12.662581, 13.721708], [15.113387, 10.570438, 17.171441], [16.716125, 11.919482, 13.713011], [17.087814, 9.857973, 16.558009], [17.085882, 9.854176, 14.337473], [15.885441, 6.393293, 15.417399], [13.492037, 9.162252, 15.489834], [13.896217, 7.061406, 17.177554], [13.064724, 11.21328, 13.733674], [12.671491, 3.639233, 17.17751], [15.481315, 8.49703, 13.722798], [10.31806, 6.413705, 17.17665], [11.915702, 7.768855, 13.728469], [12.294646, 5.704015, 16.562875], [12.294831, 5.703928, 14.341878], [11.094617, 2.248071, 15.43217], [8.711817, 5.00917, 15.486488], [9.10318, 2.910819, 17.178473], [8.272385, 7.072988, 13.716685], [16.263283, 14.01816, 17.178243], [10.694989, 4.346227, 13.719255], [5.525341, 2.264023, 17.173409], [7.129792, 3.615407, 13.716119], [7.500083, 1.553828, 16.561357], [7.502657, 1.551094, 14.341231], [14.703725, 12.630137, 15.398912], [3.896975, 0.851666, 15.493932], [12.702495, 13.284153, 17.175811], [3.493798, 2.90917, 13.73857], [11.468306, 9.859481, 17.179355], [5.898613, 0.188216, 13.735999], [9.122308, 12.6444, 17.183866], [10.72542, 13.993185, 13.745122], [11.096435, 11.927618, 16.571438], [11.093281, 11.926702, 14.356096], [9.893751, 8.466323, 15.408364], [7.494932, 11.248681, 15.503814], [7.904624, 9.133681, 17.178113], [23.857359, 13.304912, 13.744534], [6.675773, 5.71384, 17.170009], [9.479619, 10.579208, 13.750914], [21.104521, 8.494591, 17.179587], [5.924614, 9.857143, 13.73746], [6.300959, 7.78096, 16.561526], [6.29958, 7.784574, 14.341747], [5.102647, 4.32228, 15.398219], [19.480964, 7.09777, 15.511564], [3.116544, 4.985367, 17.178874], [19.060876, 9.141915, 13.7179], [1.877955, 1.56468, 17.179183], [4.694547, 6.432866, 13.723176], [16.312569, 4.343287, 17.176953], [17.923355, 5.696642, 13.726707], [18.290283, 3.631601, 16.564761], [18.296009, 3.631712, 14.346769], [0.311562, 0.161981, 15.409556], [14.700526, 2.941954, 15.488501], [15.09763, 0.834839, 17.177009], [14.275396, 5.001722, 13.724106], [22.24865, 11.943862, 17.176409], [16.695367, 2.275241, 13.732698], [11.512699, 0.186067, 17.178457], [13.123062, 1.555575, 13.737939], [21.88016, 14.011666, 16.565405], [21.87926, 14.016281, 14.347786]]}}, "notes_on_the_results": {"warnings": ["One barrier is too near zero for this method to settle the type of alignment."]}, "run_times": ["r²SCAN+rVV10 relaxation of a free sheet in VASP, on 8×8 k-points (3 atoms): 211 s on 16 vCPUs (AMD EPYC).", "r²SCAN and HSE06 bands of a free sheet in VASP, on 12×12 k-points (3 atoms): 139 s on 16 vCPUs (Intel Xeon).", "r²SCAN bands of a free sheet with spin–orbit coupling in VASP, on 24×24 k-points (3 atoms): 206 s on 16 vCPUs (AMD EPYC).", "r²SCAN+rVV10 relaxation of a free sheet in VASP, on 5×5 k-points (10 atoms): 981 s on 16 vCPUs (AMD EPYC).", "r²SCAN and HSE06 bands of a free sheet in VASP, on 6×6 k-points (10 atoms): 376 s on 60 vCPUs (AMD EPYC).", "r²SCAN bands of a free sheet with spin–orbit coupling in VASP, on 6×6 k-points (10 atoms): 113 s on 60 vCPUs (AMD EPYC).", "r²SCAN+rVV10 search for the stack's spacing in VASP, on 2×2 k-points (127 atoms): 9,201 s on 60 vCPUs (AMD EPYC).", "r²SCAN+rVV10 relaxation of the stack in VASP, on 2×2 k-points, 2 runs (127 atoms): 4,106 to 5,067 s each on 60 vCPUs (AMD EPYC, Intel Xeon).", "r²SCAN+rVV10 energy and dipole of the stack in VASP, on 2×2 k-points (127 atoms): 1,897 s on 60 vCPUs (AMD EPYC).", "r²SCAN+rVV10 energy and dipole of the stack's lower sheet in VASP, on 2×2 k-points (57 atoms): 1,975 s on 60 vCPUs (AMD EPYC).", "r²SCAN+rVV10 energy and dipole of the stack's upper sheet in VASP, on 2×2 k-points (70 atoms): 1,612 s on 60 vCPUs (AMD EPYC)."]}